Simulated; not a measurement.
{"formula": "Ag2Au9Sn", "space_group": "P4/mmm", "property": "relaxed structure and formation energy", "method": {"name": "r²SCAN", "program": "dft", "known_error": "On alloys and other crystals with few anions or none in our tests, it missed measured formation enthalpies by 0.05 eV per atom and volumes by 1.5% on average. Its competing phases and elements may have used any of our builds. Put on one zero, their energies agreed within 0.13 meV per atom in nine of ten, but about one magnetic run in fifty ended in another state."}, "notes": ["A learned potential took the relaxation's first steps, and DFT finished it. No distortion of lower symmetry was looked for, except any that an order of spins or orbitals brings, so the crystal may be unstable against one.", "The values with spin–orbit coupling rest on a further run, with no atom moved. All the others leave it out.", "The hull is built from a list of measured and predicted phases of these elements, in the same method. Most of those were relaxed by a learned potential and then loosely by DFT, which in a few left the potential's cell as it was.", "In our tests the cohesive energies of 22 transition metals missed by 0.4 eV per atom on average, and a compound carries its elements' errors in proportion.", "The states at the Fermi level are averaged over about 0.1 eV.", "A label such as Au1 counts that element's sites, in the structure's order.", "The formation energy is relative to fcc Ag, fcc Au and grey Sn.", "Our list of phases has no other structure of this formula, so none was compared.", "r²SCAN puts grey tin, the reference for Sn, about 0.1 eV per atom too far below white tin, the metal (against the real difference in Mehl et al., arXiv:2010.07168). So a metal's formation energy can be about 0.1 eV too high for each Sn atom, as our fit to measured intermetallics also finds, with a wide scatter. That changes its energy above the hull only where elemental Sn is a competing phase."], "structure": {"cell": {"a": 4.168, "c": 12.398}, "sites": [["Ag", "2g", 0, 0, 0.3376], ["Au", "1c", 0.5, 0.5, 0], ["Au", "2e", 0, 0.5, 0.5], ["Au", "2h", 0.5, 0.5, 0.3376], ["Au", "4i", 0, 0.5, 0.1739], ["Sn", "1a", 0, 0, 0]], "relaxed_in": "r²SCAN", "before_relaxation": {"source": "a calculated one from the Alexandria database", "space_group": "P4/mmm", "cell": {"a": 4.244, "c": 12.319}, "sites": [["Ag", "2g", 0, 0, 0.3382], ["Au", "1c", 0.5, 0.5, 0], ["Au", "2e", 0, 0.5, 0.5], ["Au", "2h", 0.5, 0.5, 0.3377], ["Au", "4i", 0, 0.5, 0.1739], ["Sn", "1a", 0, 0, 0]]}}, "values": {"formation_energy_eV_per_atom": -0.026, "energy_above_hull_meV_per_atom": 36, "cohesive_energy_eV_per_atom": 3.34, "band_gap_eV": 0.0, "states_at_fermi_level_per_eV_per_atom": 0.33, "unenhanced_sommerfeld_coefficient_mJ_per_K2_per_mol_of_atoms": 0.78, "density_g_per_cm3": 16.24, "volume_Å3_per_atom": 17.95, "magnetic_order": "none", "formation_energy_with_spin_orbit_eV_per_atom": -0.02, "band_gap_with_spin_orbit_eV": 0.0, "states_at_fermi_level_with_spin_orbit_per_eV_per_atom": 0.36, "dimensions_of_bonding": 3, "is_polar": false, "nearest_neighbours_Å": {"Ag–Au": 2.9, "Au–Au": 2.9, "Au–Sn": 2.95}, "neighbours": {"Ag": "12 Au (4 at 2.90, 4 at 2.91 and 4 at 2.95 Å) [cuboctahedron]", "Au1": "4 Sn at 2.95 Å and 8 Au at 3.00 Å [cuboctahedron]", "Au2": "4 Ag at 2.90 Å and 8 Au (4 at 2.90 and 4 at 2.95 Å) [cuboctahedron]", "Au3": "8 Au (4 at 2.90 and 4 at 2.91 Å) and 4 Ag at 2.95 Å [cuboctahedron]", "Au4": "8 Au (2 at 2.91, 4 at 2.95 and 2 at 3.00 Å), 2 Ag at 2.91 Å and 2 Sn at 3.00 Å [cuboctahedron]", "Sn": "12 Au (4 at 2.95 and 8 at 3.00 Å) [cuboctahedron]"}, "lowest_mixture_of_other_formulas": [{"formula": "AgAu3", "space_group": "Pm-3m", "share_of_atoms": 0.533, "formation_energy_eV_per_atom": -0.06, "structure_is_from": "the Materials Project"}, {"formula": "AgAu8", "space_group": "I4/mmm", "share_of_atoms": 0.3, "formation_energy_eV_per_atom": -0.028, "structure_is_from": "Alexandria"}, {"formula": "AuSn", "space_group": "P6_3/mmc", "share_of_atoms": 0.167, "formation_energy_eV_per_atom": -0.13, "structure_is_from": "the Materials Project"}], "energy_above_that_mixture_meV_per_atom": 36}, "notes_on_the_results": {"notes": ["The relaxed crystal is itself among the listed phases, one from Alexandria.", "No lower state came from starting with parallel spins."]}, "run_times": {"relaxation_and_ground_state": ["The learned potential PET-MAD, first guess at the structure, which DFT may not use (12 atoms): 17 s on 4 vCPUs (Intel Xeon).", "r²SCAN single point, 5 runs (12 atoms): from 13 s (50 k-points, spin-polarised) to 48 s (392 k-points) on 4 vCPUs, summing to 2.0 min.", "r²SCAN relaxation, 2 runs (12 atoms): 12 s (243 k-points, 7 steps) and 16 s (392 k-points, 5 steps) on 16 vCPUs (AMD EPYC).", "r²SCAN single point with band energies (12 atoms, 196 k-points, bands at 121 k-points): 8 s on 16 vCPUs (AMD EPYC).", "r²SCAN single point with density of states (12 atoms, 147 k-points, 1,176-point k-mesh for the density of states): 13 s on 16 vCPUs (AMD EPYC).", "r²SCAN+SOC single point with density of states (12 atoms, 147 k-points, 1,176-point k-mesh for the density of states): 39 s on 16 vCPUs (AMD EPYC).", "Together these used 32 vCPU-minutes."]}}